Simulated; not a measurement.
{"title": "Cl₂ breaking the Si–Si dimer bond of (*Ge)₂(*SiCl)SiCl, on Si(100)-(2×1), with one Cl on each dimer atom", "sort": "cleavage of a dimer bond", "process": "chemical etching, by neutral molecules or atoms in a vacuum, with no ions, light or solvent", "equation": "(*Ge)₂(*SiCl)SiCl + Cl₂(g) → (*Ge)₂SiCl₂ + *SiCl₂", "notation": "A star marks an atom that is bound to the rest of the solid, a dot a dangling bond, and (g) one molecule or atom in the gas.", "surface": "Si(100)-(2×1), with one Cl on each dimer atom. Ge took the place of two of the Si atoms that bind the reacting atom to the solid.", "molecules": ["Cl₂, chlorine"], "series": [{"series": "A molecule breaks one of a surface atom's bonds (the proton's relay: none; the surface: Si(100)-(2×1), with one Cl on each dimer atom; the site: 1; the bond: to *SiCl (a dimer bond); the atom's end groups: Cl; the atom's bonds to the solid: 3; the atom's replaced neighbours: 2 Ge)", "what_changes": "the etchant", "here": "Cl₂"}, {"series": "A molecule breaks one of a surface atom's bonds (the etchant: Cl₂; the proton's relay: none; the surface: Si(100)-(2×1), with one Cl on each dimer atom; the site: 1; the atom's end groups: Cl; the atom's bonds to the solid: 3; the atom's replaced neighbours: 2 Ge; the kind of bond: one to the solid)", "what_changes": "the bond", "here": "to *SiCl (a dimer bond)"}, {"series": "A molecule breaks one of a surface atom's bonds (the etchant: Cl₂; the proton's relay: none; the surface: Si(100)-(2×1), with one Cl on each dimer atom; the site: 1; the atom's end groups: Cl; the atom's bonds to the solid: 3; the kind of bond: one to the solid)", "what_changes": "the atom's replaced neighbours, and where an atom has unlike bonds the one that breaks", "here": "2 Ge, bond to *SiCl (a dimer bond)"}, {"series": "A molecule breaks one of a surface atom's bonds (the etchant: Cl₂; the proton's relay: none; the surface: Si(100)-(2×1), with one Cl on each dimer atom; the site: 1; the atom's end groups at first: Cl; the atom's replaced neighbours: 2 Ge; the kind of bond: one to the solid; the earlier steps' gas: Cl₂)", "what_changes": "the number of earlier steps on that atom, and where an atom has unlike bonds the one that breaks", "here": "0, (*Ge)₂(*SiCl)SiCl, bond to *SiCl (a dimer bond)"}, {"series": "A molecule breaks one of a surface atom's bonds (the etchant: X₂; the proton's relay: none; the surface: Si(100)-(2×1), with one X on each dimer atom; the site: 1; the bond: to *SiX (a dimer bond); the atom's end groups: X; the atom's bonds to the solid: 3; the atom's replaced neighbours: 2 Ge)", "what_changes": "the halogen X", "here": "Cl"}], "method": {"slab": "The slab was cut from the bulk crystal, with 7 atomic layers and an H-capped back. The lowest 2 layers and their H are held. For this record DFT relaxed all but the 32 held atoms of the slab's 80 (Ge₂Si₅₄H₁₆Cl₈), in a periodic cell of 10.87 by 10.87 Å at 90° (1.18 nm²) that is 27.5 Å high.", "dft": "Plane-wave PAW DFT, with a cutoff of 510 eV (around which the plane waves fade out), a 2×2 mesh of k-points shifted from Γ by 0.5 and 0.5 of a step, Gaussian smearing of 0.01 eV and a dipole correction. Each gas is one molecule in a box, at the same cutoff. Structures were converged on r²SCAN+rVV10's own forces, to 0.03 eV/Å unless a doubt says otherwise, by our optimiser, in which a learned potential only chooses the next point. Each energy is then a single point with a search for lower electronic states, magnetic ones included. The values in HSE06-D3(BJ), rev-vdW-DF2, RPBE and ωB97M-V are such single points on r²SCAN+rVV10's structures, and not those methods' own minima or saddles. RPBE has no dispersion term, so can put a state that dispersion binds, as it does a large adsorbed molecule, far too high.", "search": "Paths were searched with the potential PET-MAD (PET-MAD-S 1.6, learned from r²SCAN without spin), with D3(BJ) added. From 1 choice of reacting atoms it relaxed 95 poses with the bonds half made, tried to climb from 5 of them to saddles, and drove the bonds from 10 other starts, and found 10 paths, repeats included. One of the lowest paths was then tried in DFT. A path, or another reaction altogether, may exist. Beside those counts, a second search from 21 new starts, with another learned potential, offered DFT no further path. Paths that begin after some other reaction were refused. Products with no other broken bond were also sought from every side of the bond. A further try sought open lines along which to lead the etchant to the bond, but none looked promising in PET-MAD, so DFT followed none.", "zero_point_terms": "They are harmonic, from the vibrations of 10 atoms at and around the reacting bonds, with all the others held.", "warnings": "The optimiser's points go through the program's interface for dynamics, which can warn of a trajectory's energy whenever the search jumps to an unrelated structure. A real change of electronic state at a given structure shows against its single point, and is then listed as a doubt."}, "known_errors": ["Where 17 saddles from the same search were set against experiments, mostly for small molecules on silicon and metals, r²SCAN+rVV10's energy from the gas was off by 0.38 eV on average (70% of their mean size), and too low in 16. Against seven measured activation energies of eliminations from silanes, halodisilanes and germanes in the gas, r²SCAN+rVV10 with zero-point terms was off by 0.18 eV on average (8%), and missed our mark on the changes between like reactions (0.28 eV off, or about 100% of their mean size). On those molecules ωB97M-V (7%) and CCSD(T) (5%) met our marks. The highest step of one atom's removal didn't predict the measured activation energies of eight whole etches of Si and SiO₂, and missed our mark. Three of those, all by halogens or their atoms, had a stage for which no path to a stable product was found, and the other five were off by 0.8 eV on average (about 80%).", "In a random 44 steps with a whole barrier, a harder search from another seed moved that by a mean 0.04 eV (3%), and lowered no highest saddle by over 0.05 eV, but in two it found only a barrier 0.3 or 0.5 eV (5 or 48%) higher. Of eight with a partial or stray path, it lowered one by 1.05 eV (75% of those barriers' mean). Of 11 with no barrier, it gave a saddle in one. ", "Energies are electronic ones, extrapolated to no smearing, with no zero-point, thermal or entropy terms and no spin–orbit coupling. They hold for this slab and coverage, and the slab's size wasn't varied for this case."], "doubts": ["In this step both of the molecule's halves form new bonds. A step in which one atom is taken and the rest escapes as a radical wasn't searched, and may be easier."], "reacting_bonds": {"mechanism_searched": "The reacting Si atom gains Cl, and the Si atom from which it parts gains Cl.", "where_the_product's_search_began": "directly", "bonds_to_form": ["Si49–Cl81", "Si52–Cl82"], "bonds_to_break": ["Cl81–Cl82", "Si49–Si52"]}, "outcome": "No path for this step was found, so the barrier is unknown. The search ended thus: “The etchant had already reacted where the path began.” The product is the lowest that a separate search with the potential found, relaxed by DFT. But a freer search for the etchant's first reaction there, which has a record of its own, did find a path on which this bond parts.", "values": [{"quantity": "barrier", "definition": "No path was found.", "eV": null}, {"quantity": "adsorption energy", "definition": "The energy of the adsorbed complex less that of the reactants apart. It's negative where the gas binds, before it reacts. Only places near the reacting sites were searched.", "eV": {"r²SCAN+rVV10": -0.18, "HSE06-D3(BJ)": -0.19, "rev-vdW-DF2": -0.16, "RPBE": 0.11, "ωB97M-V": -0.17}, "agreement": "The slab's 4 methods with dispersion agree on the sign, and span 0.03 eV, or 17% of r²SCAN+rVV10's value. RPBE, without dispersion, has the opposite sign to r²SCAN+rVV10.", "zero_point_term_to_add_eV": {"r²SCAN+rVV10": 0.01}}, {"quantity": "reaction energy", "definition": "The energy of the surface after the step less that of the reactants apart. It's negative where the step releases energy.", "eV": {"r²SCAN+rVV10": -1.65, "HSE06-D3(BJ)": -1.56, "rev-vdW-DF2": -1.47, "RPBE": -0.02, "ωB97M-V": -1.83}, "agreement": "The slab's 4 methods with dispersion agree on the sign, and span 0.36 eV, or 22% of r²SCAN+rVV10's value.", "zero_point_term_to_add_eV": {"r²SCAN+rVV10": 0.05}}], "states": {"about": "All of these are r²SCAN+rVV10's, unless a key names another method. An atom's number is its place in the cell, and a bonded neighbour is any atom within about 1.3 times the sum of the covalent radii, which at a saddle can be a mere contact. Energies count from the surface before the step, with any arriving gas far away. Bader's charges are left out where their basins were doubtful, and on a slab with covalent bonds between like atoms, where their signs can mislead. Löwdin's are on another scale, and are too positive by the electrons that their orbitals miss, as their mean shows. A slab's gap and edges are those of the whole thin slab at its k-points, surface states and underside included, so they aren't the material's own. Those points omit Γ, so they can overstate even the slab's gap, and serve only to compare states. Where a molecule has no bound empty level, its LUMO is a state of its box. The dipole is the whole cell's, and is positive where its positive end is on top.", "in_order": [{"state": "the surface before the step", "is": "a minimum", "lengths_Å": {"Si49–Si52": 2.41}, "bonded_neighbours_Å": {"Si49": "Cl73 2.06, Ge48 2.39, Ge41 2.39, Si52 2.41", "Si52": "Cl76 2.06, Si43 2.36, Si44 2.36, Si49 2.41"}, "loewdin_charges_e": {"Si49": 0.42, "Si52": 0.37, "mean of all atoms": 0.04}, "gap_eV": {"r²SCAN+rVV10": 1.5, "HSE06-D3(BJ)": 1.94}, "band_edges_from_the_vacuum_eV": {"r²SCAN+rVV10": {"highest_filled": -6.16, "lowest_empty": -4.66}, "HSE06-D3(BJ)": {"highest_filled": -6.49, "lowest_empty": -4.55}}, "dipole_e_Å": -0.65}, {"state": "the arriving gas", "is": "a molecule of Cl₂", "lengths_Å": {"Cl81–Cl82": 1.99}, "bonded_neighbours_Å": {"Cl81": "Cl82 1.99", "Cl82": "Cl81 1.99"}, "loewdin_charges_e": {"Cl81": 0.05, "Cl82": 0.05, "mean of all atoms": 0.05}, "homo_lumo_gap_eV": {"r²SCAN+rVV10": 3.47, "HSE06-D3(BJ)": 4.75}}, {"state": "the adsorbed complex", "is": "a minimum off the path, the lowest that was found with the gas whole, which may lie at another site", "energy_eV": -0.18, "lengths_Å": {"Cl81–Cl82": 2.0, "Cl81–Cl75": 3.19, "Cl81–Cl76": 3.61}, "bonded_neighbours_Å": {"Cl75": "Si51 2.07", "Cl76": "Si52 2.06", "Cl81": "Cl82 2.00", "Cl82": "Cl81 2.00"}, "loewdin_charges_e": {"Cl75": -0.19, "Cl76": -0.19, "Cl81": 0.04, "Cl82": 0.03, "mean of all atoms": 0.04}, "gap_eV": {"r²SCAN+rVV10": 1.5, "HSE06-D3(BJ)": 1.94}, "dipole_e_Å": -0.7}, {"state": "the surface after the step", "is": "a minimum", "energy_eV": -1.65, "lengths_Å": {"Si49–Cl81": 2.12, "Si52–Cl82": 2.11, "Cl81–Cl82": 2.94, "Si49–Si52": 3.67}, "bonded_neighbours_Å": {"Si49": "Cl73 2.04, Cl81 2.12, Ge41 2.37, Ge48 2.45", "Si52": "Cl76 2.04, Cl82 2.11, Si43 2.32, Si44 2.41", "Cl81": "Si49 2.12", "Cl82": "Si52 2.11"}, "loewdin_charges_e": {"Si49": 0.68, "Si52": 0.63, "Cl81": -0.19, "Cl82": -0.18, "mean of all atoms": 0.04}, "gap_eV": {"r²SCAN+rVV10": 1.59, "HSE06-D3(BJ)": 2.03}, "band_edges_from_the_vacuum_eV": {"r²SCAN+rVV10": {"highest_filled": -6.12, "lowest_empty": -4.53}, "HSE06-D3(BJ)": {"highest_filled": -6.45, "lowest_empty": -4.42}}, "dipole_e_Å": -0.62}]}, "structures": {"about": "Positions in Å of the reacting groups and the atoms that hold them, with the vacuum along +z. The minima and saddles are r²SCAN+rVV10's. The slab is periodic in its plane, so two bonded atoms may be printed a cell apart.", "the surface before the step": "Ge41 4.14 6.74 13.76; Si43 4.01 1.42 13.73; Si44 6.73 4.14 13.73; Ge48 1.41 4.02 13.76; Si49 3.24 4.91 15.00; Si52 4.95 3.20 14.95; Cl73 2.77 5.38 16.94; Cl76 5.47 2.68 16.87", "the surface after the step": "Ge41 4.09 6.97 13.73; Si43 4.04 1.20 13.65; Si44 6.58 4.16 13.82; Ge48 1.58 3.99 13.84; Si49 2.95 5.50 15.21; Si52 5.21 2.62 15.07; Cl73 1.46 5.93 16.53; Cl76 6.71 1.96 16.28; Cl81 4.59 5.47 16.54; Cl82 3.63 2.69 16.47"}, "run_times": ["r²SCAN+rVV10 relaxation, with the learned potential PET-MAD choosing the steps, 11 runs (80 to 82 atoms): 26 to 120 s each on 16 vCPUs (AMD EPYC, Intel Xeon).", "r²SCAN+rVV10 single point, with a search for lower electronic states, 14 runs (80 to 82 atoms): 52 to 186 s each on 16 vCPUs (AMD EPYC, Intel Xeon).", "search for the step's paths with the learned potential PET-MAD and D3(BJ), 2 runs (82 atoms): 1,040 to 1,089 s each on 16 vCPUs (AMD EPYC, Intel Xeon).", "starts for a second search with the learned potential PET-MAD and D3(BJ), 2 runs (82 atoms): 155 to 173 s each on 8 vCPUs (Intel Xeon).", "searches for saddles and their ends with a learned potential, and not DFT, 2 runs (82 atoms): 125 to 192 s each on one shared H100.", "r²SCAN+rVV10 relaxation of a molecule in the DFT code, with the learned potential PET-MAD choosing the steps (2 atoms): 10 s on 8 vCPUs (AMD EPYC).", "r²SCAN+rVV10 single point of a molecule in the DFT code, with a search for lower electronic states (2 atoms): 13 s on 8 vCPUs (AMD EPYC).", "r²SCAN+rVV10 search for saddles and their ends in the DFT code, with the learned potential PET-MAD choosing the steps, 2 runs (82 atoms): 927 to 2,093 s each on 16 vCPUs (AMD EPYC).", "search for the lowest product with the learned potential PET-MAD and D3(BJ) (82 atoms): 143 s on 16 vCPUs (AMD EPYC).", "rev-vdW-DF2 single point of a molecule in the DFT code, with a search for lower electronic states (2 atoms): 9 s on 8 vCPUs (AMD EPYC).", "RPBE single point of a molecule in the DFT code, with a search for lower electronic states (2 atoms): 5 s on 8 vCPUs (AMD EPYC).", "HSE06-D3(BJ) single point of a molecule in the DFT code, with a search for lower electronic states (2 atoms): 9 s on 8 vCPUs (AMD EPYC).", "ωB97M-V single point of a molecule in the DFT code, with a search for lower electronic states (2 atoms): 19 s on 8 vCPUs (AMD EPYC).", "rev-vdW-DF2 single point, with a search for lower electronic states, 3 runs (80 to 82 atoms): 41 to 63 s each on 16 vCPUs (AMD EPYC, Intel Xeon).", "RPBE single point, with a search for lower electronic states, 3 runs (80 to 82 atoms): 42 to 61 s each on 16 vCPUs (AMD EPYC, Intel Xeon).", "HSE06-D3(BJ) single point, with a search for lower electronic states, 3 runs (80 to 82 atoms): 13 to 14 s each on one H200.", "ωB97M-V single point, with a search for lower electronic states, 3 runs (80 to 82 atoms): 33 to 41 s each on one H200.", "r²SCAN+rVV10 force constants by finite differences in the DFT code, 7 runs (80 to 82 atoms): 262 to 1,115 s each on 16 vCPUs (AMD EPYC, Intel Xeon).", "r²SCAN+rVV10 force constants by finite differences in the DFT code (2 atoms): 23 s on 8 vCPUs (AMD EPYC).", "rev-vdW-DF2 single points on 3 structures in the DFT code, with a search for lower electronic states (82 atoms): 610 s on 16 vCPUs (Intel Xeon).", "RPBE single points on 3 structures in the DFT code, with a search for lower electronic states (82 atoms): 483 s on 16 vCPUs (Intel Xeon).", "HSE06-D3(BJ) single points on 3 structures in the DFT code, with a search for lower electronic states (82 atoms): 1,693 s on 16 vCPUs (Intel Xeon).", "single points of a molecule or a capped cluster in HSE06-D3(BJ), ωB97M-V, r²SCAN+rVV10, in a triple-zeta basis, in the DFT code, 5 runs (2 to 25 atoms): 3 to 44 s each on 8 vCPUs (AMD EPYC).", "search for open lines to the bond with the learned potential PET-MAD and D3(BJ) (82 atoms): 472 s on 16 vCPUs (AMD EPYC).", "search for an intact product with the learned potential PET-MAD and D3(BJ) (82 atoms): 335 s on 16 vCPUs (AMD EPYC)."]}